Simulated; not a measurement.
{"formula": "MoMnAs2", "space_group": "Pmn2_1", "property": "relaxed structure and formation energy", "method": {"name": "r²SCAN", "program": "dft", "known_error": "On magnetic metals in our tests, it missed measured formation enthalpies by 0.08 eV per atom and volumes by 2% on average. Its competing phases and elements may have used any of our builds. Put on one zero, their energies agreed within 0.13 meV per atom in nine of ten, but about one magnetic run in fifty ended in another state."}, "notes": ["A learned potential took the relaxation's first steps, and DFT finished it. No distortion of lower symmetry was looked for, except any that an order of spins or orbitals brings, so the crystal may be unstable against one.", "The hull is built from a list of measured and predicted phases of these elements, in the same method. Most of those were relaxed by a learned potential and then loosely by DFT, which in a few left the potential's cell as it was.", "In our tests the cohesive energies of 22 transition metals missed by 0.4 eV per atom on average, and a compound carries its elements' errors in proportion.", "The states at the Fermi level are averaged over about 0.1 eV.", "A label such as As1 counts that element's sites, in the structure's order.", "The formation energy is relative to bcc Mo, antiferromagnetic δ-Mn (lower in r²SCAN than its usual form) and black As (not its usual form).", "Our list of phases has no other structure of this formula, so none was compared.", "The relaxed crystal is itself among the listed phases, one from the Materials Project.", "r²SCAN can give a metal moments that are too large, or that the real one lacks, and can choose the wrong order."], "values": {"formation_energy_eV_per_atom": -0.344, "energy_above_hull_meV_per_atom": 34, "cohesive_energy_eV_per_atom": 3.99, "band_gap_eV": 0.0, "states_at_fermi_level_per_eV_per_atom": 0.25, "unenhanced_sommerfeld_coefficient_mJ_per_K2_per_mol_of_atoms": 0.59, "density_g_per_cm3": 7.75, "volume_Å3_per_atom": 16.11, "magnetic_order": "ferromagnetic", "kind_of_order_is_decided_in_this_method": true, "net_moment_μB_per_formula_unit": 3.06, "dimensions_of_bonding": 3, "is_polar": true, "nearest_neighbours_Å": {"Mn–As": 2.48, "Mo–As": 2.48}, "neighbours": {"Mo": "6 As at 2.48 to 2.69 Å and 4 Mn (2 at 3.00 and 2 at 3.04 Å) [MoAs₆ octahedron, angles 71 to 107°]", "Mn": "6 As (1 at 2.48, 4 at 2.56 and 1 at 2.70 Å) and 4 Mo (2 at 3.00 and 2 at 3.04 Å) [MnAs₆ octahedron, angles 71 to 107°]", "As1": "3 Mn (1 at 2.48 and 2 at 2.56 Å) and 3 Mo (2 at 2.57 and 1 at 2.69 Å)", "As2": "3 Mo (1 at 2.48 and 2 at 2.56 Å) and 3 Mn (2 at 2.56 and 1 at 2.70 Å)"}, "shortest_distances_of_other_pairs_Å": {"Mo–Mo": 3.41, "Mn–Mn": 3.41}, "lowest_mixture_of_other_formulas": [{"formula": "MnAs", "space_group": "P6_3/mmc", "share_of_atoms": 0.5, "formation_energy_eV_per_atom": -0.446, "structure_is_from": "the Materials Project"}, {"formula": "Mo5As4", "space_group": "I4/m", "share_of_atoms": 0.321, "formation_energy_eV_per_atom": -0.315, "structure_is_from": "the Materials Project"}, {"formula": "Mo2As3", "space_group": "C2/m", "share_of_atoms": 0.179, "formation_energy_eV_per_atom": -0.299, "structure_is_from": "the Materials Project"}], "energy_above_that_mixture_meV_per_atom": 34}, "structure": {"cell": {"a": 3.41, "b": 5.903, "c": 6.403}, "sites": [["Mo", "2a", 0, 0.2467, 0], ["Mn", "2a", 0, 0.7465, 0.1139], ["As", "2a", 0, 0.0524, 0.3806], ["As", "2a", 0, 0.5506, 0.733]], "relaxed_in": "r²SCAN", "before_relaxation": {"source": "a calculated one from the Materials Project", "space_group": "Pmn2_1", "cell": {"a": 3.397, "b": 5.884, "c": 6.412}, "sites": [["Mo", "2a", 0, 0.2444, 0], ["Mn", "2a", 0, 0.7494, 0.1161], ["As", "2a", 0, 0.059, 0.3802], ["As", "2a", 0, 0.5466, 0.7314]]}}, "notes_on_the_results": {"notes": ["Through its 6 As, Mo shares faces with 2 Mn, edges with 2 Mo and 4 Mn, and corners with 8 Mo (Mo–As–Mo 124 to 138°) and 4 Mn. Through its 6 As, Mn shares faces with 2 Mo, edges with 4 Mo and 2 Mn, and corners with 4 Mo and 8 Mn (Mn–As–Mn 124 to 138°).", "It has no gap, as the valence and conduction bands overlap, by at least 0.40 eV."]}, "run_times": {"relaxation_and_ground_state": ["r²SCAN single point, 7 runs (8 atoms, spin-polarised): from 10 s (72 k-points) to 28 s (504 k-points, light settings) on 4 vCPUs (AMD EPYC), summing to 2.8 min.", "r²SCAN single point, 15 runs (spin-polarised): from 13 s (16 atoms, 180 k-points, light settings) to 87 s (32 atoms, 168 k-points) on 16 vCPUs (AMD EPYC), summing to 7.3 min.", "r²SCAN relaxation, 5 runs (spin-polarised): from 21 s (8 atoms, 320 k-points, 6 steps) to 93 s (32 atoms, 80 k-points, 6 steps) on 16 vCPUs (AMD EPYC), summing to 4.4 min.", "r²SCAN single point with band energies, 5 runs (8 atoms, 672 k-points, spin-polarised): from 19 s (bands at 20 k-points) to 44 s (bands at 471 k-points) on 16 vCPUs (AMD EPYC), summing to 2.5 min.", "Together these used 4.0 vCPU-hours."]}}